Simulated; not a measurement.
{"formula": "RbKNa2I4", "space_group": "P2/m", "property": "refractive index and optical absorption", "method": {"name": "r²SCAN+rVV10 by independent particles, moved to HSE06's gap, without excitons, local fields, phonons or spin–orbit coupling", "program": "dft", "known_error": "In our tests on 54 crystals with direct gaps over 1.2 eV, it missed the refractive index measured below the gap by 3% on average, while Abbe numbers were about a quarter too high, and absorption near the edge was often only half the measured."}, "notes": ["The onsets rest on HSE06's gap, which is too narrow in such halides, and leave out excitons, which lower a real edge and so take back part of that error. In our tests on five, that gap lay from 1.5 eV under the measured edge of absorption to 0.3 above it.", "The remaining notes are on the crystal's structure and ground state.", "The gap of a halide in r²SCAN+rVV10 is typically 25 to 35% too narrow, by our tests.", "With spin–orbit coupling a gap in r²SCAN+rVV10 is usually too narrow, so it needn't be nearer the real one than the gap without."], "caution": "Some of these results are doubtful; see the notes after them.", "structure": {"cell": {"a": 8.238, "b": 4.749, "c": 8.414, "beta": 109}, "sites": [["Rb", "1a", 0, 0, 0], ["K", "1e", 0.5, 0.5, 0], ["Na", "1f", 0, 0.5, 0.5], ["Na", "1g", 0.5, 0, 0.5], ["I", "2m", 0.2459, 0, 0.7221], ["I", "2n", 0.2659, 0.5, 0.282]], "relaxed_in": "r²SCAN+rVV10", "starting_structure": "a calculated one from the Alexandria database"}, "values": {"refractive_index_at_long_wavelengths": 1.78, "electronic_permittivity": 3.17, "refractive_index_at_589_nm": 1.82, "birefringence_at_long_wavelengths": 0.006, "birefringence_at_589_nm": 0.007, "abbe_number": 26, "onset_of_direct_absorption_at_1_per_μm_eV": 4.8, "onset_above_band_gap_eV": 0.02, "onset_of_direct_absorption_at_10_per_μm_eV": 5.65, "direct_absorption_at_589_nm_per_μm": 0, "efficiency_of_an_ideal_solar_cell_0.5_μm_thick_by_direct_absorption_percent": 0.0}, "ground_state": {"method": "r²SCAN+rVV10", "program": "dft", "energy_above_hull_meV_per_atom": 16, "magnetic_order": "none"}, "notes_on_the_results": {"notes": ["Every transition is moved up by 0.41 eV, which makes the least direct gap 4.78 eV, as in HSE06. That is also its band gap.", "The transition across r²SCAN+rVV10's least direct gap, at Γ, is allowed: its Kane energy 2|p|²/m is 9.36 eV, as a mean over polarisations. That is summed over the 3 transitions within about 0.03 eV of the lowest.", "Up to 12 eV, the mean ε₂, smoothed by 0.1 eV, has peaks of 7.0 at 6.9 eV and 5.6 at 9.0 eV.", "Spin–orbit coupling, which is left out, narrows the least direct gap by 0.35 eV, and may move the onsets by as much."]}, "run_times": {"this_property": ["HSE06 single point (8 atoms, 16 k-points): 8 s on 16 vCPUs (Intel Xeon).", "r²SCAN+rVV10 single point with independent-particle optics (8 atoms, 54 k-points, 105 bands, k·p interpolation between the k-points): 46 s on 4 vCPUs (Intel Xeon).", "r²SCAN+rVV10 single point with independent-particle optics (8 atoms, 54 k-points, 1 k-point for the optics, 25 empty bands): 31 s on 4 vCPUs (Intel Xeon).", "Together these used 7.3 vCPU-minutes."]}}